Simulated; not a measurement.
{"material": "amorphous SiO₂/largely crystalline HfO₂ with an oxide layer of 50% Mg and 50% Ti", "family": "dipole layers between amorphous silica and largely crystalline hafnia", "design": {"dopant": "Mg", "codopant": "Ti", "share": 50}, "added_cations_1e14_per_cm2": {"Mg": 3.63, "Ti": 3.63}, "method": "Learned potentials made this structure. NEP89 quenched the two films, and PET-MAD relaxed them, and then, with every mass set to 25 u, melted the middle of the stack at 5000 K, held it at 3200 K for 4.5 ps, cooled it to 1400 K in 9 ps and then to 100 K, and relaxed it. r²SCAN at 500 eV (PAW, Γ point, dipole correction) then relaxed it for up to 12 steps, towards 0.12 eV/Å. Atoms tagged 0 stayed where the potentials put them, and those tagged 2 moved as one body. The undoped stacks' and crystalline oxides' values were calculated beforehand in the DFT code, with the same PAW files. A threshold shift is the vacuum step of a blank, which is the same stack with a layer of HfO₂, less this stack's.", "check_against_measurements": "This method missed its check: for six elements, differences between mean shifts were 0.32 V off, where 0.25 was allowed and predicting no change gives 0.44. That supports a large change's direction, and not its size. The other quantities are unchecked. Measured with Ti alone, in other stacks: about +0.25 V for 1 nm of its oxide (Maeng et al., Applied Physics Letters 96, 082905, 2010).", "limits": "There is no silicon channel, gate metal or fixed charge, and the layer was put at the interface by hand. The potentials have no explicit long-range electrostatics. PET-MAD's energies favour large dipoles more than r²SCAN's do, so it probably exaggerates differences between layers. The slab's free faces can set its gap. The melt's height is fixed by an assumed volume for each oxide, which the added thickness mostly repeats.", "note": "This is one small glass. Its step scatters from glass to glass by 0.6 to 1.2 V, depending on the layer, so only the mean of many is a prediction. A state's shares are as the DFT code divides it among the atoms, and another division would give other shares.", "zero_of_the_shifts": "The blank only adds HfO₂ to HfO₂, which should shift nothing, yet its vacuum step lies 0.26 ± 0.05 V from that of the stack with no layer, for an unknown cause. So the zero of these shifts is unsure by about that much, and those from the blank were mostly more negative than the measured ones. This layer's mean shift is negative from the blank and positive from the stack with no layer, so the calculation doesn't show which way it moves a threshold.", "threshold_shift_of_all_cells_V": {"mean": -0.203, "standard_error": 0.084, "cells": 128, "mean_from_the_stack_with_no_layer": 0.062}, "r2SCAN": {"vacuum_step_hafnia_less_silica_eV": -1.449, "slab_gap_eV": 2.078, "highest_filled_state_shares": {"O": 0.95, "Si": 0.03, "Hf": 0.0, "Mg": 0.02, "Ti": 0.01}, "lowest_empty_state_shares": {"O": 0.2, "Si": 0.01, "Hf": 0.01, "Mg": 0.01, "Ti": 0.78}, "threshold_shift_V": -0.196, "largest_force_left_eV_per_angstrom": 0.064, "dopants": {"Mg": {"effective_coordination_number": 4.11, "oxygen_bond_angstrom": 2.016, "share_of_its_oxygens_on_Si": 0.56, "share_of_its_oxygens_on_Hf": 0.62}, "Ti": {"effective_coordination_number": 4.36, "oxygen_bond_angstrom": 1.889, "share_of_its_oxygens_on_Si": 0.42, "share_of_its_oxygens_on_Hf": 0.68}}, "Si_O_Si_bridges": 37, "oxygens_on_one_Si": 22, "O_O_bonds": 0}, "structure_from_the_learned_potentials": {"cell_angstrom": [10.5, 10.5, 28.0], "elements": "O Si Si O O Si Si O O Si O O Si O O O O O Si O O O O O O O O O Si O O Si O O O Si Si O O O Si O O O Si O O Si O O Si Si Si O Si O O O O Si O O Si Si Si O Si Si O O O O O O Hf O Hf Hf O O O O Hf Hf O Hf O O O O O O Hf Hf O O Hf Hf O O Hf O O Hf Hf O O O O Hf Hf O O Hf O O Hf O O O O O Hf O O Hf O Hf O Hf O O O O Hf O O O Hf O O O O Hf Mg O O O Mg O O Ti O Ti O Ti Mg O Mg O Ti O O O", "tags": "01110100000101101000111101010101000000001111011110100011100101011101100111221122212122111222121122112212222111121121112212121211122222121122112111111111111111111111", "positions_angstrom": [[0.079, 10.281, 7.47], [0.787, 9.835, 14.703], [9.598, 8.958, 10.667], [0.786, 3.524, 9.583], [1.404, 2.57, 7.266], [7.047, 2.845, 9.005], [5.028, 10.358, 6.835], [2.867, 2.865, 5.156], [10.083, 4.404, 7.49], [9.795, 4.608, 5.879], [2.537, 8.238, 8.239], [6.084, 3.97, 9.673], [1.362, 2.436, 5.645], [8.585, 3.176, 9.514], [7.572, 7.363, 13.259], [9.0, 10.304, 5.311], [8.988, 5.303, 17.31], [5.268, 10.115, 8.414], [1.043, 3.939, 8.066], [8.203, 4.44, 5.527], [8.549, 9.476, 9.435], [6.947, 5.866, 11.211], [10.37, 2.717, 11.681], [0.486, 8.83, 9.883], [4.459, 1.349, 6.531], [5.982, 2.122, 13.867], [0.972, 0.906, 5.255], [6.982, 3.344, 12.06], [0.024, 10.211, 5.833], [9.38, 4.554, 14.687], [4.045, 9.175, 6.302], [2.938, 0.544, 13.082], [6.815, 3.069, 7.31], [0.403, 8.743, 5.312], [2.076, 5.134, 7.671], [9.358, 0.05, 8.523], [3.682, 5.298, 7.893], [0.218, 3.483, 5.118], [10.279, 6.094, 5.429], [7.656, 1.917, 5.192], [6.105, 4.493, 11.214], [7.402, 0.186, 12.614], [1.67, 0.066, 18.406], [2.345, 1.802, 12.245], [0.621, 7.326, 6.052], [3.862, 5.423, 9.489], [4.321, 0.041, 12.348], [9.875, 5.542, 15.862], [6.309, 8.463, 11.13], [2.228, 7.192, 5.841], [8.984, 0.073, 13.162], [4.264, 2.882, 6.002], [7.805, 0.562, 6.056], [8.265, 0.832, 7.601], [10.008, 2.627, 10.098], [6.645, 1.506, 10.067], [7.922, 3.022, 15.957], [6.435, 10.212, 6.052], [4.238, 3.925, 7.26], [6.488, 6.944, 14.391], [4.31, 6.599, 7.14], [1.41, 6.479, 9.963], [3.308, 7.849, 6.85], [1.281, 3.035, 12.504], [1.174, 7.693, 8.918], [10.03, 1.095, 9.569], [7.058, 3.302, 5.74], [7.378, 7.344, 11.65], [8.898, 7.603, 11.118], [5.545, 3.432, 5.123], [0.199, 7.421, 7.636], [6.753, 4.187, 18.54], [9.558, 7.289, 19.169], [1.398, 7.277, 18.05], [4.124, 3.8, 21.356], [0.242, 3.803, 22.831], [5.359, 8.942, 18.682], [0.36, 9.013, 18.745], [5.539, 5.555, 20.873], [3.009, 5.55, 21.068], [2.684, 0.299, 22.879], [4.694, 0.994, 16.801], [6.787, 2.049, 22.457], [2.763, 0.215, 16.686], [8.261, 5.551, 21.069], [6.788, 9.049, 22.457], [0.791, 0.753, 15.496], [3.486, 4.002, 14.905], [9.689, 7.106, 15.794], [7.933, 7.299, 22.88], [5.492, 3.803, 22.828], [5.536, 2.053, 20.871], [10.032, 2.499, 15.26], [1.538, 9.048, 22.458], [4.215, 3.788, 19.278], [9.562, 3.73, 19.224], [1.538, 5.549, 22.459], [4.125, 7.3, 21.358], [5.057, 7.52, 13.859], [9.573, 9.249, 17.303], [1.538, 2.049, 22.457], [0.242, 0.303, 22.83], [0.822, 4.966, 16.504], [9.375, 3.8, 21.357], [9.374, 7.302, 21.357], [0.242, 7.305, 22.833], [0.287, 2.054, 20.873], [3.856, 8.885, 17.152], [9.796, 0.365, 19.312], [8.222, 7.682, 17.299], [5.285, 5.6, 18.762], [3.01, 9.049, 21.069], [9.741, 9.56, 14.214], [0.135, 5.475, 18.681], [7.934, 0.299, 22.879], [2.283, 2.177, 17.206], [5.33, 2.134, 18.581], [1.566, 4.014, 18.766], [2.683, 7.297, 22.881], [3.01, 2.052, 21.067], [6.635, 7.035, 18.467], [8.26, 9.051, 21.068], [3.991, 5.682, 13.756], [2.684, 3.799, 22.882], [4.81, 3.452, 16.968], [9.374, 0.301, 21.355], [4.57, 0.299, 19.238], [2.787, 4.152, 17.07], [1.76, 9.92, 13.347], [4.123, 0.301, 21.356], [5.492, 0.304, 22.829], [0.289, 5.555, 20.874], [8.26, 2.051, 21.067], [5.491, 7.303, 22.832], [4.65, 2.372, 15.291], [0.288, 9.053, 20.873], [6.078, 5.33, 14.332], [4.675, 4.668, 11.965], [6.789, 5.549, 22.458], [5.539, 9.053, 20.874], [4.28, 7.336, 19.347], [3.746, 5.915, 17.351], [7.934, 3.799, 22.881], [0.705, 2.007, 18.764], [8.464, 0.299, 17.866], [3.331, 6.936, 12.078], [1.982, 4.44, 12.057], [9.864, 2.101, 17.289], [7.451, 3.842, 14.162], [0.984, 3.069, 14.065], [7.258, 1.751, 18.279], [8.139, 3.367, 17.767], [9.688, 10.109, 11.774], [6.296, 1.528, 12.15], [2.775, 6.65, 15.061], [2.76, 5.681, 10.924], [4.605, 8.541, 12.225], [6.932, 7.435, 15.811], [6.52, 9.942, 9.737], [7.084, 9.409, 17.838], [2.719, 7.444, 16.666], [9.086, 1.526, 13.845], [1.672, 9.013, 15.821], [3.334, 0.951, 14.64]]}, "structure_after_r2SCAN": {"cell_angstrom": [10.5, 10.5, 28.0], "elements": "O Si Si O O Si Si O O Si O O Si O O O O O Si O O O O O O O O O Si O O Si O O O Si Si O O O Si O O O Si O O Si O O Si Si Si O Si O O O O Si O O Si Si Si O Si Si O O O O O O Hf O Hf Hf O O O O Hf Hf O Hf O O O O O O Hf Hf O O Hf Hf O O Hf O O Hf Hf O O O O Hf Hf O O Hf O O Hf O O O O O Hf O O Hf O Hf O Hf O O O O Hf O O O Hf O O O O Hf Mg O O O Mg O O Ti O Ti O Ti Mg O Mg O Ti O O O", "tags": "01110100000101101000111101010101000000001111011110100011100101011101100111221122212122111222121122112212222111121121112212121211122222121122112111111111111111111111", "positions_angstrom": [[0.079, 10.281, 7.47], [0.657, 9.915, 14.579], [9.525, 8.894, 10.629], [0.778, 3.522, 9.581], [1.404, 2.57, 7.266], [7.012, 2.824, 9.006], [5.028, 10.358, 6.835], [2.867, 2.865, 5.156], [10.083, 4.404, 7.49], [9.795, 4.608, 5.879], [2.537, 8.238, 8.239], [5.978, 3.914, 9.617], [1.362, 2.436, 5.645], [8.541, 3.192, 9.523], [7.413, 7.264, 13.204], [9.0, 10.304, 5.311], [8.764, 5.311, 17.171], [5.268, 10.115, 8.414], [1.043, 3.939, 8.066], [8.203, 4.44, 5.527], [8.535, 9.437, 9.369], [6.804, 5.849, 11.102], [10.315, 2.816, 11.673], [0.45, 8.791, 9.903], [4.459, 1.349, 6.531], [5.846, 2.099, 13.804], [0.972, 0.906, 5.255], [6.793, 3.349, 12.017], [0.024, 10.211, 5.833], [9.201, 4.576, 14.574], [4.045, 9.175, 6.302], [2.839, 0.659, 13.011], [6.815, 3.069, 7.31], [0.403, 8.743, 5.312], [2.076, 5.134, 7.671], [9.358, 0.05, 8.523], [3.682, 5.298, 7.893], [0.218, 3.483, 5.118], [10.279, 6.094, 5.429], [7.656, 1.917, 5.192], [5.949, 4.483, 11.138], [7.234, 0.127, 12.576], [1.436, 0.101, 18.281], [2.304, 1.962, 12.206], [0.621, 7.326, 6.052], [3.876, 5.469, 9.472], [4.241, 0.152, 12.278], [9.683, 5.573, 15.751], [6.226, 8.453, 11.089], [2.228, 7.192, 5.841], [8.827, 0.065, 13.069], [4.264, 2.882, 6.002], [7.805, 0.562, 6.056], [8.265, 0.832, 7.601], [9.973, 2.654, 10.092], [6.617, 1.484, 10.055], [7.696, 3.044, 15.834], [6.435, 10.212, 6.052], [4.238, 3.925, 7.26], [6.279, 6.896, 14.305], [4.31, 6.599, 7.14], [1.364, 6.44, 9.908], [3.308, 7.849, 6.85], [1.202, 3.15, 12.522], [1.165, 7.691, 8.912], [9.999, 1.112, 9.575], [7.058, 3.302, 5.74], [7.263, 7.302, 11.592], [8.797, 7.553, 11.079], [5.545, 3.432, 5.123], [0.199, 7.421, 7.636], [6.539, 4.218, 18.484], [9.324, 7.34, 19.019], [1.188, 7.35, 17.923], [3.866, 3.862, 21.222], [-0.016, 3.864, 22.697], [5.144, 8.997, 18.566], [0.122, 9.068, 18.614], [5.282, 5.617, 20.74], [2.752, 5.612, 20.934], [2.426, 0.36, 22.745], [4.526, 1.075, 16.715], [6.53, 2.111, 22.323], [2.604, 0.279, 16.601], [8.004, 5.612, 20.935], [6.531, 9.11, 22.323], [0.629, 0.812, 15.404], [3.304, 4.024, 14.86], [9.475, 7.135, 15.695], [7.676, 7.36, 22.747], [5.235, 3.865, 22.695], [5.279, 2.114, 20.737], [9.829, 2.528, 15.152], [1.281, 9.109, 22.324], [3.936, 3.872, 19.123], [9.306, 3.79, 19.102], [1.281, 5.61, 22.325], [3.868, 7.362, 21.224], [4.876, 7.514, 13.77], [9.358, 9.306, 17.161], [1.281, 2.111, 22.323], [-0.015, 0.364, 22.696], [0.624, 5.028, 16.433], [9.118, 3.862, 21.223], [9.117, 7.363, 21.223], [-0.016, 7.366, 22.699], [0.03, 2.115, 20.739], [3.661, 8.945, 17.041], [9.551, 0.418, 19.174], [8.006, 7.734, 17.178], [5.087, 5.669, 18.635], [2.753, 9.111, 20.935], [9.617, 9.58, 14.12], [-0.105, 5.511, 18.551], [7.676, 0.36, 22.745], [2.114, 2.216, 17.17], [5.124, 2.197, 18.491], [1.311, 4.052, 18.685], [2.426, 7.358, 22.747], [2.752, 2.113, 20.934], [6.438, 7.1, 18.387], [8.003, 9.112, 20.935], [3.739, 5.679, 13.683], [2.427, 3.861, 22.748], [4.657, 3.528, 16.895], [9.116, 0.362, 21.222], [4.322, 0.351, 19.106], [2.614, 4.181, 17.053], [1.637, 10.051, 13.221], [3.866, 0.362, 21.222], [5.234, 0.366, 22.696], [0.032, 5.616, 20.74], [8.003, 2.113, 20.933], [5.234, 7.365, 22.698], [4.532, 2.454, 15.225], [0.031, 9.115, 20.739], [5.844, 5.294, 14.258], [4.509, 4.678, 11.871], [6.531, 5.61, 22.324], [5.281, 9.115, 20.74], [4.053, 7.393, 19.212], [3.556, 5.976, 17.218], [7.677, 3.86, 22.747], [0.485, 2.037, 18.651], [8.227, 0.344, 17.715], [3.22, 7.006, 11.957], [1.917, 4.592, 12.197], [9.66, 2.167, 17.168], [7.274, 3.865, 14.03], [0.846, 3.116, 14.067], [7.038, 1.795, 18.166], [7.912, 3.417, 17.654], [9.537, 10.086, 11.693], [6.129, 1.488, 12.112], [2.55, 6.696, 14.94], [2.724, 5.689, 10.882], [4.507, 8.586, 12.159], [6.699, 7.39, 15.731], [6.521, 9.918, 9.722], [6.848, 9.458, 17.666], [2.516, 7.498, 16.557], [8.944, 1.536, 13.705], [1.536, 9.079, 15.678], [3.212, 1.026, 14.572]]}, "run_times": ["melt and quench of 2 cells with the learned potential PET-MAD, 64 runs (164 atoms): 3,174 to 5,339 s each on 4 vCPUs (AMD EPYC, Intel Xeon).", "r²SCAN relaxation, 128 runs (164 atoms): 105 to 850 s each on 16 vCPUs (AMD EPYC, Intel Xeon).", "HSE06 single point, 4 runs (164 atoms): 424 to 1,184 s each on 16 vCPUs (AMD EPYC, Intel Xeon)."]}